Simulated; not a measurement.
{"formula": "CsAmMo2O8", "space_group": "Pccm", "property": "relaxed structure and formation energy", "method": {"name": "r²SCAN", "program": "dft", "known_error": "On compounds of Pa to Cm in our tests, with or without rVV10, it missed over 50 measured formation enthalpies by 0.07 to 0.08 eV per atom and 147 volumes by 2.2% on average."}, "notes": ["DFT took every step of the relaxation. No distortion of lower symmetry was looked for, except any that an order of spins or orbitals brings, so the crystal may be unstable against one.", "The values with spin–orbit coupling rest on a further run, with no atom moved and the spins started along c. All the others leave it out. With Pa to Cm we haven't tested the coupling's effect on the formation energy against measurement, and it can differ much between functionals and between programs.", "The hull is built from a list of measured and predicted phases of these elements, in the same method. Most of those were relaxed by a learned potential and then loosely by DFT, which in a few left the potential's cell as it was.", "In our tests the cohesive energies of 22 transition metals missed by 0.4 eV per atom on average, and a compound carries its elements' errors in proportion.", "In our tests the cohesive energies of Th to Cm missed by up to 1 eV per atom.", "The density takes Am's mass number as 243.", "A label such as O1 counts that element's sites, in the structure's order.", "The formation energy is relative to bcc Cs, distorted double hcp Am (antiferromagnetic in r²SCAN, unlike the real metal), bcc Mo and O₂ molecules.", "Nearly all the compounds of Am from which the hull is built are copies of like elements' compounds, so a missing competing phase is likelier than usual.", "A partly filled 5f shell has several states in r²SCAN, and a calculation can end in one that is up to 0.1 eV per atom above the lowest, with another gap and another ranking of the magnetic orders. In our tests against measurement, r²SCAN bound trivalent americium too weakly, by about 0.8 eV for each Am atom, and tetravalent by 0.4. So it can make americium divalent where it really isn't.", "The moments on americium are the spins alone, without the orbital moment. In trivalent americium, the usual kind, the orbital moment cancels the spin, so americium may really have no moment.", "Americium has no stable isotope, so this crystal is radioactive.", "With spin–orbit coupling a gap in r²SCAN is usually too narrow, so it needn't be nearer the real one than the gap without.", "r²SCAN can choose the wrong magnetic order, or give one to a crystal that really has none."], "structure": {"cell": {"a": 5.13, "b": 9.595, "c": 8.162}, "sites": [["Cs", "2e", 0, 0, 0.25], ["Am", "2g", 0, 0.5, 0.25], ["Mo", "4q", 0.4784, 0.3027, 0], ["O", "4q", 0.2591, 0.5662, 0], ["O", "4q", 0.3788, 0.8593, 0], ["O", "8r", 0.266, 0.3088, 0.1725]], "relaxed_in": "r²SCAN", "before_relaxation": {"source": "a guess, made by putting other elements into another crystal's structure, with its cell estimated from like compounds, by learned potentials and a fit to DFT's volumes", "space_group": "Pccm", "cell": {"a": 5.127, "b": 9.643, "c": 8.435}, "sites": [["Cs", "2e", 0, 0, 0.25], ["Am", "2g", 0, 0.5, 0.25], ["Mo", "4q", 0.4775, 0.3034, 0], ["O", "4q", 0.2545, 0.5711, 0], ["O", "4q", 0.3861, 0.8584, 0], ["O", "8r", 0.2681, 0.3129, 0.1667]]}}, "values": {"formation_energy_eV_per_atom": -2.505, "energy_above_hull_meV_per_atom": 0, "cohesive_energy_eV_per_atom": 5.58, "band_gap_eV": 0.73, "gap_is_direct": true, "least_direct_gap_eV": 0.73, "density_g_per_cm3": 5.75, "volume_Å3_per_atom": 16.74, "magnetic_order": "antiferromagnetic", "kind_of_order_is_decided_in_this_method": true, "net_moment_μB_per_formula_unit": 0.0, "formation_energy_with_spin_orbit_eV_per_atom": -2.519, "band_gap_with_spin_orbit_eV": 0.53, "dimensions_of_bonding": 3, "is_polar": false, "nearest_neighbours_Å": {"Mo–O": 1.72, "Am–O": 2.37, "Cs–O": 3.12}, "neighbours": {"Cs": "8 O (4 at 3.12 and 4 at 3.32 Å)", "Am": "8 O (4 at 2.37 and 4 at 2.52 Å) [AmO₈ square antiprism]", "Mo": "4 O (1 at 1.72, 2 at 1.78 and 1 at 1.84 Å) [MoO₄ tetrahedron, angles 104 to 115°]", "O1": "1 Mo at 1.84 Å and 2 Am at 2.52 Å", "O2": "1 Mo at 1.72 Å and 2 Cs at 3.12 Å", "O3": "1 Mo at 1.78 Å, 1 Am at 2.37 Å and 1 Cs at 3.32 Å"}, "shortest_distances_of_other_pairs_Å": {"Am–Mo": 3.71, "Mo–Mo": 3.79}, "lowest_mixture_of_other_formulas": [{"formula": "Cs3AmMo3O12", "space_group": "Pnma", "share_of_atoms": 0.528, "formation_energy_eV_per_atom": -2.428, "structure_is_by_analogy": true}, {"formula": "Am2Mo3O12", "space_group": "C2/c", "share_of_atoms": 0.472, "formation_energy_eV_per_atom": -2.544, "structure_is_by_analogy": true}], "energy_above_that_mixture_meV_per_atom": -22}, "notes_on_the_results": {"notes": ["Through its 8 O, Am shares edges with 2 Am, and corners with 8 Mo. Through its 4 O, Mo shares corners with 4 Am. That count leaves out Cs.", "Another structure of this formula, one built by analogy with a form of CsNdMo₂O₈, in space group P2/c, is level with the crystal, and has nearly the same volume.", "The relaxed crystal is itself among the listed phases, one built by analogy with a form of CsNdMo₂O₈.", "The band gap is direct, at Γ. r²SCAN puts the filled 5f levels of americium too high and the empty ones too low, so the real gap may be much wider than r²SCAN's, as it was by 1.5 to 2 eV in our tests of three dioxides.", "Spin–orbit coupling changes the gap by at most a third, and on average narrows the direct gaps by under a third of the least one, so the bands are taken not to be inverted by it."]}, "run_times": {"relaxation_and_ground_state": ["r²SCAN single point, 3 runs (24 atoms, spin-polarised): from 85 s (24 k-points) to 2.1 min (32 k-points, light settings) on 4 vCPUs (Intel Xeon), summing to 5.2 min.", "r²SCAN single point, 15 runs (spin-polarised): from 11 s (24 atoms, 45 k-points, light settings) to 88 s (24 atoms, 108 k-points) on 16 vCPUs, summing to 10 min.", "r²SCAN relaxation (24 atoms, 54 k-points, spin-polarised, 8 steps): 62 s on 16 vCPUs (AMD EPYC).", "r²SCAN single point with band energies, 3 runs (24 atoms, spin-polarised): from 36 s (108 k-points, bands at 4 k-points) to 2.9 min (108 k-points, bands at 87 k-points) on 16 vCPUs, summing to 4.4 min.", "r²SCAN+SOC single point with band energies, 2 runs (24 atoms, 45 k-points): 5.3 min (bands at 10 k-points) and 49 min (with a search for the band edges over many further k-points) on 16 vCPUs (Intel Xeon).", "Together these used 19 vCPU-hours."]}}